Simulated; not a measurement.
{"formula": "Sn2TeS3", "space_group": "C2/m", "property": "point defect", "of": {"defect": "S vacancy", "site": ["S", "8j", 0.2196, 0.2469, 0.6673]}, "method": {"name": "DD-RSH-CAM supercell at one k-point, with the atoms held where r²SCAN+rVV10 left them after a search in PBEsol, and corrected for its size", "program": "VASP 6.6.1, with our DFT code for the band gap and the permittivities, and pydefect 0.10.1 for the correction", "known_error": "Seven anion vacancies' levels were 0.2 eV from measured ones on average."}, "notes": ["VASP then ran DD-RSH-CAM on three of the defect's structures and on the perfect cell, with the atoms held. Those are the states that were stable in r²SCAN or might become so, and the hybrid hasn't tested any other charge. The valence-band top is the perfect cell's highest level, moved by r²SCAN's step from its k-point to the true top, and the gap of 1.2 eV is DD-RSH-CAM's by our DFT code. These values leave out spin–orbit coupling, which hardly changes the ground state's gap. DD-RSH-CAM's share of exact exchange falls from 100% at short range to 11% at long range, which is the inverse of the crystal's electronic permittivity, and is half way between at 0.4 Å.", "The remaining notes are on the crystal's structure and ground state.", "Without spin–orbit coupling, a narrow gap in r²SCAN+rVV10 of a compound of Sb, Te, Hg or Tl can be too wide as well as too narrow."], "caution": "Some of these results are doubtful; see the notes after them.", "values": {"host_band_gap_eV": 1.23, "stable_charges": [2, 1, 0], "further_charges_may_be_stable": true, "transition_levels": [{"charges": "+2/+1", "above_valence_band_eV": null, "below_conduction_band_eV": null}, {"charges": "+1/0", "above_valence_band_eV": null, "below_conduction_band_eV": null}]}, "structure": {"cell": {"a": 12.514, "b": 7.539, "c": 9.026, "beta": 133.59}, "sites": [["Sn", "4g", 0, 0.2456, 0], ["Sn", "4i", 0.2509, 0, 0.4963], ["Te", "4i", 0.4339, 0, 0.1658], ["S", "4i", 0.0287, 0, 0.8306], ["S", "8j", 0.2196, 0.2469, 0.6673]], "relaxed_in": "r²SCAN+rVV10", "starting_structure": "a calculated one from the Open Quantum Materials Database"}, "ground_state": {"method": "r²SCAN+rVV10", "program": "our DFT code", "energy_above_hull_meV_per_atom": 40, "magnetic_order": "none"}, "notes_on_the_results": {"notes": ["Charges from +2 to 0 were calculated, in a supercell of 48 atoms whose images lie 11.8 Å apart. There, at one mean-value k-point, away from Γ, VASP relaxed eight defect structures with PBEsol, and then, with r²SCAN+rVV10, the best at each charge that the defect held. A relaxation stops, often at its first step in the second functional, once it is predicted to gain under 4 meV more in the first or 8 meV in the second, and that gain is counted. One that runs out of steps may have up to 50 meV left. The size correction (after Kumagai and Oba) uses a static permittivity of 8 to 20 by axis. Of three sites it is on the one that is lowest at a charge of +2, by 0.01 and 0.14 eV in PBEsol. Its other charges were started only there, and on another site its levels may differ.", "A carrier is widely spread in the hybrid. In so small a cell its exchange with itself and the size correction then make its level too deep, so that isn't settled.", "As the Fermi level rises through the gap, the defect's charge goes from +2 to +1, then 0. (+2/+1) isn't settled, and came out 0.75 eV above the valence-band top and 0.48 eV below the conduction-band bottom. (+1/0) isn't settled, and came out 0.87 eV above the valence-band top and 0.35 eV below the conduction-band bottom. No negative state was found to be stable in the gap.", "Counting from the valence-band top, the study from r²SCAN+rVV10's energies, in HSE06's gap of 1.1 eV, has (+2/+1) at 0.68 eV; (+1/0) at 0.83 eV. That puts (+2/+1) 0.37 eV and (+1/0) 0.23 eV below HSE06's conduction-band bottom.", "At a charge of +2, its 3 nearest Sn (at first 2.60 Å away) move about 0.3 Å outwards. At a charge of +1, with one unpaired electron, its 3 nearest Sn (at first 2.60 Å away) move about 0.3 Å outwards. At a charge of 0, its 3 nearest Sn (at first 2.60 Å away) move about 0.3 Å outwards.", "At a charge of +1 and 0 a carrier has a wide orbital, which in so small a cell gains up to 0.20 eV too much by exchange with itself, so it may be bound that much less.", "No run was made at a negative charge, since the search stops where PBEsol shows no level of the defect's own for more electrons, so such a state isn't ruled out.", "The remaining notes are on the crystal's structure and ground state.", "The crystal's relaxation moved far from the starting structure.", "The crystal's relaxation began in space group P-1 with 12 atoms in the primitive cell, and ended within 0.03 Å of the higher symmetry of space group C2/m."]}, "run_times": {"this_property": ["Our DFT code, r²SCAN DFPT permittivity and Born charges with their ground state (12 atoms, 80 k-points, further k-points of its own for the field's response): 50 s on 16 vCPUs (AMD EPYC).", "Our DFT code, RPA@r²SCAN dielectric matrix at one q-point with its ground state (12 atoms, 2 k-points, 1,286 empty bands, 150 eV screening cutoff): 14 s on 16 vCPUs (AMD EPYC).", "Our DFT code, DD-RSH-CAM single point (12 atoms, 4×4×4 k-mesh): 1.9 min on 32 vCPUs (Intel Xeon).", "Our DFT code, DD-RSH-CAM's screened stand-in single point with band energies (12 atoms, 4×4×4 k-mesh, bands at 4 k-points): 5.3 min on 32 vCPUs (Intel Xeon).", "Our DFT code, r²SCAN single point (12 atoms, 36 k-points): 10 s on 4 vCPUs (AMD EPYC).", "Our DFT code, r²SCAN single point (12 atoms, 5×5×5 k-mesh): 8 s on 16 vCPUs (AMD EPYC).", "Our DFT code, r²SCAN single point with band energies, 2 runs (12 atoms, 80 k-points): 12 s (bands at 53 k-points) and 18 s (bands at 247 k-points) on 16 vCPUs (AMD EPYC).", "Our DFT code, r²SCAN single point with band energies (12 atoms, 4×4×4 k-mesh, bands at 4 k-points): 14 s on 4 vCPUs (AMD EPYC).", "Our DFT code, HSE06 single point with band energies (12 atoms, 4×4×4 k-mesh, bands at 4 k-points): 2.6 min on 32 vCPUs (Intel Xeon).", "Our DFT code, r²SCAN DFPT Γ-point phonons, permittivity and Born charges with their ground state (12 atoms, 80 k-points, further k-points of its own for the field's response): 73 s on 16 vCPUs (AMD EPYC).", "pydefect, finite-size charge corrections, 9 runs: 2 to 3 s each on 4 vCPUs, summing to 20 s.", "Its runs, timed or not, include those on the perfect crystal, and the semilocal search for the defect's structures."]}}